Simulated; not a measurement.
{"formula": "PbGa2O4", "space_group": "Ama2", "property": "relaxed structure and formation energy", "method": {"name": "r²SCAN", "program": "dft", "known_error": "On oxides and halides in our tests, it missed measured formation enthalpies by 0.07 eV per atom and volumes by 1% on average. Its competing phases and elements may have used one too. Put on one zero, their energies agreed within 0.13 meV per atom in nine of ten, but about one magnetic run in fifty ended in another state."}, "notes": ["A learned potential took the relaxation's first steps, and DFT finished it. No distortion of lower symmetry was looked for, except any that an order of spins or orbitals brings, so the crystal may be unstable against one.", "The values with spin–orbit coupling rest on a further run, with no atom moved. All the others leave it out. In our tests on four compounds of Pb, formation energies lay 0.12 eV per atom below measured enthalpies on average without the coupling, and 0.03 below with it.", "The hull is built from a list of measured and predicted phases of these elements, in the same method. Most of those were relaxed by a learned potential and then loosely by DFT, which in a few left the potential's cell as it was.", "Without spin–orbit coupling, which lowers free atoms of Tl, Pb, Bi and Po, the cohesive energy is too high.", "A label such as O1 counts that element's sites, in the structure's order.", "The formation energy is relative to fcc Pb, α-Ga and O₂ molecules.", "Our list of phases has no other structure of this formula, so none was compared.", "The gap in r²SCAN is typically 20 to 30% too narrow, by our tests.", "With spin–orbit coupling a gap in r²SCAN is usually too narrow, so it needn't be nearer the real one than the gap without."], "values": {"formation_energy_eV_per_atom": -1.846, "energy_above_hull_meV_per_atom": 1, "cohesive_energy_eV_per_atom": 4.68, "band_gap_eV": 4.0, "gap_is_direct": true, "least_direct_gap_eV": 4.0, "density_g_per_cm3": 6.43, "volume_Å3_per_atom": 15.15, "magnetic_order": "none", "formation_energy_with_spin_orbit_eV_per_atom": -1.803, "band_gap_with_spin_orbit_eV": 3.79, "least_direct_gap_with_spin_orbit_eV": 3.84, "dimensions_of_bonding": 3, "is_polar": true, "nearest_neighbours_Å": {"Ga–O": 1.83, "Pb–O": 2.27}, "neighbours": {"Pb": "5 O (1 at 2.27, 2 at 2.40 and 2 at 2.76 Å)", "Ga": "4 O (2 at 1.83, 1 at 1.84 and 1 at 1.86 Å) [GaO₄ tetrahedron, angles 98 to 117°]", "O1": "2 Ga at 1.83 Å (134° apart) and 2 Pb at 2.76 Å", "O2": "2 Ga at 1.86 Å (132° apart) and 1 Pb at 2.27 Å", "O3": "2 Ga at 1.83 and 1.84 Å (117° apart) and 1 Pb at 2.40 Å"}, "shortest_distances_of_other_pairs_Å": {"Ga–Ga": 3.13, "Pb–Ga": 3.26}, "lowest_mixture_of_other_formulas": [{"formula": "Ga2O3", "space_group": "C2/m", "share_of_atoms": 0.714, "formation_energy_eV_per_atom": -2.087, "structure_is_from": "the Materials Project"}, {"formula": "PbO", "space_group": "P4/nmm", "share_of_atoms": 0.286, "formation_energy_eV_per_atom": -1.248, "structure_is_from": "the Materials Project"}], "energy_above_that_mixture_meV_per_atom": 1}, "measured": ["Measured at an unlisted temperature: a = 8.575 Å, b = 9.424 Å and c = 5.220 Å (Marsh and Bernal, Acta Crystallographica B, 1995; COD 2101307). The relaxed volume is 0.5% larger. In the measured cell, the relaxed fractional coordinates put every atom within 0.03 Å of its measured place.", "Measured: volume 15.07 Å³/atom (diffraction)."], "structure": {"cell": {"a": 8.587, "b": 9.433, "c": 5.236}, "sites": [["Pb", "4b", 0.25, 0.028, 0], ["Ga", "8c", 0.0524, 0.1726, 0.4635], ["O", "4a", 0, 0, 0.3268], ["O", "4b", 0.25, 0.1898, 0.3223], ["O", "8c", 0.0608, 0.1839, 0.8125]], "relaxed_in": "r²SCAN", "before_relaxation": {"source": "a measured one from the Crystallography Open Database", "space_group": "Ama2", "cell": {"a": 8.575, "b": 9.424, "c": 5.22}, "sites": [["Pb", "4b", 0.25, 0.0282, 0], ["Ga", "8c", 0.0524, 0.1726, 0.4618], ["O", "4a", 0, 0, 0.3278], ["O", "4b", 0.25, 0.1906, 0.3236], ["O", "8c", 0.0595, 0.1826, 0.8157]]}}, "notes_on_the_results": {"notes": ["Through its 5 O, Pb shares edges with 2 Ga, and corners with 2 Pb (Pb–O–Pb 103°) and 6 Ga. Through its 4 O, Ga shares an edge with 1 Pb, and corners with 3 Pb and 4 Ga (Ga–O–Ga 117 to 134°).", "The relaxed crystal is itself among the listed phases, one from the Materials Project, and the Materials Project or the COD lists a sample in its space group.", "No moments survive from a start with parallel spins.", "The band gap is direct, at the zone-boundary point k = (0, 0.5, 0.5). The valence bands are as high at the zone-boundary point k = (0.5, 0.5, 0.5), to within 0.01 eV. Here k is in the reciprocal axes of the conventional cell."]}, "run_times": {"relaxation_and_ground_state": ["r²SCAN single point, 3 runs (14 atoms): from 4 s (32 k-points) to 25 s (180 k-points) on 4 vCPUs, summing to 52 s.", "r²SCAN relaxation (14 atoms, 48 k-points, 5 steps): 11 s on 4 vCPUs (AMD EPYC 9R45).", "r²SCAN single point with band energies, 2 runs (14 atoms, 48 k-points): 11 s (bands at 11 k-points) and 22 s (bands at 56 k-points) on 4 vCPUs (Intel Xeon 6975P-C).", "r²SCAN+SOC single point with band energies (14 atoms, 32 k-points, bands at 8 k-points): 31 s on 4 vCPUs (Intel Xeon 6975P-C).", "r²SCAN+SOC single point with band energies (14 atoms, 32 k-points, with a search for the band edges over many further k-points): 10 s on 16 vCPUs (AMD EPYC).", "Together these used 11 vCPU-minutes."]}}